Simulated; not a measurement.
{"formula": "MnNb4C2S4", "space_group": "P2/m", "property": "plasma frequency and Fermi velocity", "method": {"name": "r²SCAN", "program": "The DFT code and BoltzTraP2 26.3.1", "known_error": "In our tests on 28 metals, its plasma frequencies missed the measured ones by 13% in the median and were mostly too high, most of all in the magnets Fe and FeSn, at 1.7 and 2.6 times the measured."}, "notes": ["BoltzTraP2 interpolated the bands from 3618 irreducible k-points. The sums over the Fermi surface are at 300 K, without spin–orbit coupling. The plasma frequency is Drude's, unscreened. All electrons are taken to have one mean free path λ, which isn't calculated. Correlations that make electrons heavier are left out.", "These are the figures of the magnetic order that is given, and can change much with that order.", "The remaining notes are on the crystal's structure and ground state.", "r²SCAN can give a metal moments that are too large, or that the real one lacks, and can choose the wrong order."], "structure": {"cell": {"a": 5.783, "b": 3.345, "c": 8.969, "beta": 101.88}, "sites": [["Mn", "1a", 0, 0, 0], ["Nb", "2m", 0.1191, 0, 0.3721], ["Nb", "2n", 0.3674, 0.5, 0.6283], ["C", "1f", 0, 0.5, 0.5], ["C", "1g", 0.5, 0, 0.5], ["S", "2m", 0.272, 0, 0.8182], ["S", "2n", 0.2333, 0.5, 0.1808]], "relaxed_in": "r²SCAN", "starting_structure": "a calculated one from the Materials Project"}, "values": {"plasma_frequency_eV": 3.21, "rms_fermi_velocity_1e5_m_per_s": 4.62, "resistivity_times_mean_free_path_1e-16_ohm_m2": 23.5, "lowest_plasma_frequency_eV": 1.37, "highest_plasma_frequency_eV": 3.9, "resistivity_times_mean_free_path_along_best_axis_1e-16_ohm_m2": 16.7, "resistivity_times_mean_free_path_along_worst_axis_1e-16_ohm_m2": 109}, "ground_state": {"method": "r²SCAN", "program": "dft", "energy_above_hull_meV_per_atom": 11, "magnetic_order": "antiferromagnetic"}, "notes_on_the_results": {"notes": ["The plasma frequency is 3.90 eV along b, 3.71 along a and 1.37 normal to the ab plane, with a root mean square of 3.21. On their own k-mesh, these sums have 0.28 states per eV and atom at the Fermi level.", "The resistivity times λ is 16.7 × 10⁻¹⁶ Ω m² along b, 17.1 along a and 109 normal to the ab plane, with a harmonic mean of 23.5."]}, "run_times": {"this_property": ["r²SCAN single point with band energies, 18 runs (22 atoms, 300 k-points, spin-polarised): from 53 s (bands at 67 k-points) to 1.9 min (bands at 452 k-points) on 16 vCPUs, summing to 27 min.", "BoltzTraP2, band interpolation and Boltzmann transport, 4 runs (22 atoms, 14 bands): from 3 s (67 irreducible k-points) to 11 s (1,332 irreducible k-points) on 4 vCPUs (AMD EPYC), summing to 21 s.", "BoltzTraP2, band interpolation and Boltzmann transport (22 atoms, 14 bands, 3,618 irreducible k-points): 56 s on 32 vCPUs (AMD EPYC).", "Together these used 7.6 vCPU-hours."]}}